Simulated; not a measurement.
{"material": "amorphous Hf₇₃Nb₁₇La₁₀ oxide", "nominal_atomic_percent": {"Hf": 24.05, "La": 3.29, "Nb": 5.6, "O": 67.05}, "how_its_cells_were_made": "The learned potential PET-MAD-S 1.6 cooled 6 melts of about 100 atoms (starting temperature 4200 to 4500 K) at 93 to 290 K/ps, with its pressure corrected to DFT's, to 45% of their starting temperature, and then to 300 K in a few ps. VASP, in r²SCAN+rVV10 without spin, then relaxed each glass's atoms and volume at 0 K. Springs kept the hot anions from pairing. So fast a quench leaves more disorder than a real glass has, and the composition may really crystallise or unmix.", "cell": "Number 3 of 6. One cell's values scatter about the glass's.", "atoms_in_the_cell": {"Hf": 24, "La": 3, "Nb": 5, "O": 65}, "structure": {"method": "A learned potential's quench, last relaxed in r²SCAN+rVV10 by our DFT code.", "cubic_cell_side_angstrom": 10.987, "positions_angstrom": {"Hf": [[1.94, 4.8, 1.43], [1.65, 8.62, 1.07], [6.79, 5.43, 7.02], [7.55, 6.31, 3.55], [3.04, 2.37, 3.8], [6.86, 10.22, 10.69], [0.49, 2.52, 6.57], [10.53, 10.34, 6.69], [4.45, 9.8, 6.08], [1.34, 3.07, 9.79], [0.47, 1.33, 1.53], [9.51, 8.14, 8.92], [7.43, 8.85, 6.16], [1.05, 10.86, 9.59], [9.54, 4.63, 8.94], [0.03, 4.75, 4.1], [1.18, 8.78, 4.39], [10.31, 6.31, 0.63], [4.04, 3.04, 6.66], [5.99, 3.35, 4.36], [0.7, 6.53, 6.62], [4.01, 8.98, 9.72], [7.12, 7.21, 0.1], [4.77, 8.9, 2.5]], "La": [[7.31, 1.53, 7.4], [8.97, 9.42, 2.5], [3.87, 6.6, 4.75]], "Nb": [[3.37, 5.42, 8.75], [5.42, 4.12, 1.27], [4.58, 1.38, 9.78], [8.45, 2.1, 0.33], [9.32, 1.25, 4.44]], "O": [[10.95, 9.51, 8.55], [8.37, 4.39, 7.36], [10.89, 8.34, 6.07], [10.65, 8.03, 10.74], [8.36, 0.2, 0.69], [0.59, 10.6, 5.0], [3.9, 5.11, 1.75], [10.92, 3.31, 8.34], [5.0, 4.89, 7.95], [4.8, 10.74, 10.78], [6.61, 4.59, 2.75], [2.29, 2.32, 5.73], [1.94, 4.04, 3.36], [1.98, 1.09, 2.82], [1.13, 6.55, 4.59], [0.36, 4.61, 6.16], [6.2, 3.33, 6.41], [2.56, 3.54, 8.07], [2.8, 8.63, 5.66], [3.72, 8.67, 0.79], [6.11, 5.51, 0.16], [2.53, 6.23, 7.25], [10.97, 5.19, 2.17], [2.64, 1.29, 9.76], [4.87, 1.75, 7.99], [1.61, 2.91, 0.85], [8.45, 6.93, 1.7], [2.71, 8.42, 3.0], [3.97, 10.08, 8.07], [9.76, 2.67, 1.45], [7.73, 7.2, 7.44], [0.82, 10.52, 0.73], [10.0, 0.55, 2.84], [5.46, 8.08, 6.12], [4.75, 2.82, 2.74], [8.82, 10.47, 4.99], [5.48, 7.2, 3.13], [8.67, 6.24, 10.11], [8.49, 3.05, 9.68], [0.11, 8.58, 2.62], [3.84, 6.99, 9.47], [6.61, 9.09, 1.44], [4.13, 4.3, 5.04], [0.84, 0.74, 7.66], [9.17, 5.45, 4.23], [4.75, 10.05, 4.07], [6.7, 0.95, 9.62], [2.57, 4.7, 10.32], [10.67, 2.7, 4.56], [6.93, 2.7, 1.07], [7.69, 2.11, 4.34], [5.98, 8.44, 9.92], [7.9, 8.13, 4.32], [8.73, 9.62, 7.55], [10.92, 4.71, 10.5], [9.67, 1.37, 6.46], [4.66, 1.8, 5.09], [0.03, 1.49, 10.37], [6.37, 10.54, 6.49], [8.3, 8.86, 10.33], [6.46, 5.52, 5.11], [4.72, 2.93, 10.76], [2.06, 9.19, 10.03], [10.45, 6.43, 8.19], [1.44, 6.67, 0.84]]}}, "density": {"method": "The volume that VASP's r²SCAN+rVV10 gave after the learned potential's quench.", "known_error": "It was 4% from the measured density (root mean square) in 45 oxide glasses and dense films.", "g_per_cm3": 7.77}, "thermal_conductivity": {"method": "Calculated by the harmonic theory of Allen and Feldman, in r²SCAN+rVV10 without spin, by our plane-wave PAW DFT code. That relaxed the cell's atoms again at its volume, to 0.003 eV/Å, and found its force constants by perturbation theory, at 500 eV and Γ. They were interpolated to 4×4×4 wavevectors, with the long-ranged forces of the Born charges. A mode's diffusivity sums its couplings to the others by the heat flux, and we gave that sum's delta function a Gaussian's standard deviation of 1.1 meV, which is four spacings of the lower half of the modes. The modes have Bose–Einstein statistics, and the structure is frozen at every temperature. Anharmonicity, the long free paths of sound waves, any electrons' heat and a film's interfaces are left out.", "known_error": "It usually reads low, and it failed its check on films. For about 55 bulk oxide glasses at room temperature, it gave a median 0.8 of the measured value, and 0.65 to 1.1 for eight in ten. About a quarter of those were measured as diffusivities, which we multiplied by our own heat capacities. For 19 oxide and nitride films the median was 0.8 too, but that range was 0.5 to 1.6, and it predicted the changes between one laboratory's films no better than assuming none. In–Zn and In–Ga–Zn oxides read 0.45 to 0.75, and no oxide of Hf or Zr could be checked. Other temperatures are nearly unchecked, and the cold values can be much lower still, as Si₃N₄'s was at 100 K.", "at_300_k_w_per_m_k": 0.753, "along_x_y_and_z_at_300_k_w_per_m_k": [0.752, 0.729, 0.777], "by_temperature_w_per_m_k": {"100 K": 0.389, "150 K": 0.524, "200 K": 0.625, "250 K": 0.699, "300 K": 0.753, "400 K": 0.821, "500 K": 0.859, "600 K": 0.883}}, "dielectric_response": {"method": "Perturbation theory in r²SCAN+rVV10 by our DFT code, on a shifted 2×2×2 mesh, with the ions' part from the harmonic modes at Γ. One soft mode can dominate that part in a cell.", "known_error": "These weren't themselves checked against measurements. In 356 oxide cells both constants were a median 2% above those of a method in VASP, whose static constant erred by about 25% against measured oxides. That one was 1.6 to 1.8 times too high for five of nine films with much La or Zr, and only 0.4 to 0.6 of the four highest measured constants, those of Nb₂O₅, SrTa₂O₆, LaLuO₃ and a bismuth borate.", "electronic_dielectric_constant": 4.21, "static_dielectric_constant": 18.2, "mean_born_charges_e": {"Hf": 5.01, "La": 4.26, "Nb": 5.79, "O": -2.49}}, "notes_on_the_results": {"remarks": ["1 of the 6 melts showed Bragg peaks at first, and ended amorphous only when cooled again, faster."]}, "run_times": ["r²SCAN+rVV10 relaxation, perturbation theory with a field and Allen–Feldman sums in our DFT code (97 atoms): 778 s on 16 vCPUs (AMD EPYC)."]}